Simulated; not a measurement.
{"material": "amorphous Al₆₃Y₃₇ oxide", "nominal_atomic_percent": {"Al": 25.2, "O": 60.0, "Y": 14.8}, "how_its_cells_were_made": "The learned potential PET-MAD-S 1.6 cooled 6 melts of about 100 atoms (starting temperature 3500 to 4100 K) at 77 to 91 K/ps, with its pressure corrected to DFT's, to 45% of their starting temperature, and then to 300 K in a few ps. VASP, in r²SCAN+rVV10 without spin, then relaxed each glass's atoms and volume at 0 K. Springs kept the hot anions from pairing. So fast a quench leaves more disorder than a real glass has, and the composition may really crystallise or unmix.", "cell": "Number 4 of 6. One cell's values scatter about the glass's.", "atoms_in_the_cell": {"Al": 26, "O": 60, "Y": 14}, "structure": {"method": "A learned potential's quench, last relaxed in r²SCAN+rVV10 by our DFT code.", "cubic_cell_side_angstrom": 10.728, "positions_angstrom": {"Al": [[5.31, 0.35, 8.08], [9.7, 0.57, 1.41], [7.7, 9.11, 1.56], [2.93, 10.52, 6.32], [5.38, 1.69, 5.0], [6.62, 6.39, 0.63], [8.52, 4.74, 2.03], [8.95, 1.92, 9.37], [10.13, 4.16, 5.18], [4.38, 3.35, 7.5], [4.57, 7.89, 6.15], [3.44, 8.59, 8.67], [10.49, 7.02, 4.34], [4.01, 2.23, 10.2], [0.57, 9.88, 8.09], [6.33, 3.9, 9.79], [9.12, 8.82, 6.01], [7.68, 6.87, 3.7], [1.14, 6.9, 9.28], [2.19, 5.31, 3.29], [5.55, 9.35, 3.36], [8.39, 2.55, 3.41], [4.69, 6.3, 8.86], [6.84, 10.02, 5.62], [5.21, 10.06, 0.03], [7.96, 5.99, 6.33]], "O": [[3.04, 8.83, 5.77], [3.76, 10.23, 7.89], [0.63, 0.39, 9.3], [2.67, 3.54, 7.38], [0.57, 1.29, 1.21], [6.83, 5.92, 4.97], [6.2, 10.26, 9.33], [8.66, 1.05, 0.1], [4.19, 0.77, 0.46], [9.37, 9.54, 1.5], [2.97, 6.67, 8.67], [6.27, 10.18, 1.45], [9.82, 5.01, 0.87], [5.27, 3.15, 0.25], [1.26, 0.17, 6.77], [3.78, 5.81, 2.69], [8.82, 4.41, 6.39], [6.19, 0.67, 6.58], [8.89, 7.17, 5.36], [4.71, 1.95, 8.58], [10.06, 7.35, 9.79], [7.05, 5.83, 2.28], [4.97, 7.85, 7.93], [1.55, 6.36, 0.22], [9.32, 6.74, 2.98], [7.41, 7.92, 0.3], [9.89, 9.08, 7.57], [4.17, 6.22, 5.95], [0.56, 5.61, 8.21], [1.53, 8.93, 1.43], [9.37, 1.18, 3.06], [1.61, 0.34, 3.9], [0.02, 8.75, 4.84], [7.36, 5.1, 10.47], [5.4, 3.25, 6.1], [1.61, 3.83, 2.56], [7.86, 6.41, 8.02], [9.27, 4.07, 3.62], [7.5, 2.92, 8.94], [7.6, 3.14, 1.96], [2.32, 2.5, 10.07], [7.22, 2.3, 4.63], [5.89, 0.26, 3.96], [5.17, 4.61, 8.56], [5.61, 8.8, 5.1], [10.24, 3.16, 9.49], [0.35, 5.61, 5.25], [0.29, 2.66, 5.48], [9.34, 1.47, 7.67], [7.08, 8.42, 3.07], [1.63, 8.66, 8.8], [3.71, 1.16, 5.59], [2.76, 4.47, 4.76], [1.27, 6.85, 3.21], [7.47, 8.9, 6.86], [4.65, 2.63, 3.53], [4.06, 8.82, 2.67], [3.86, 9.0, 10.37], [5.04, 6.49, 10.6], [8.52, 10.25, 5.12]], "Y": [[2.14, 5.52, 6.65], [10.56, 7.42, 1.21], [9.34, 5.24, 9.27], [0.77, 3.44, 0.65], [2.4, 2.39, 4.12], [1.95, 10.69, 0.22], [5.88, 1.76, 1.95], [2.06, 9.0, 3.65], [7.68, 2.53, 6.75], [4.97, 4.86, 4.34], [3.31, 7.3, 1.13], [8.09, 8.47, 8.84], [0.91, 2.23, 8.02], [10.45, 0.48, 4.93]]}}, "density": {"method": "The volume that VASP's r²SCAN+rVV10 gave after the learned potential's quench.", "known_error": "It was 4% from the measured density (root mean square) in 45 oxide glasses and dense films.", "g_per_cm3": 3.91}, "thermal_conductivity": {"method": "Calculated by the harmonic theory of Allen and Feldman, in r²SCAN+rVV10 without spin, by our plane-wave PAW DFT code. That relaxed the cell's atoms again at its volume, to 0.003 eV/Å, and found its force constants by perturbation theory, at 500 eV and Γ. They were interpolated to 4×4×4 wavevectors, with the long-ranged forces of the Born charges. A mode's diffusivity sums its couplings to the others by the heat flux, and we gave that sum's delta function a Gaussian's standard deviation of 1.3 meV, which is four spacings of the lower half of the modes. The modes have Bose–Einstein statistics, and the structure is frozen at every temperature. Anharmonicity, the long free paths of sound waves, any electrons' heat and a film's interfaces are left out.", "known_error": "It usually reads low, and it failed its check on films. For about 55 bulk oxide glasses at room temperature, it gave a median 0.8 of the measured value, and 0.65 to 1.1 for eight in ten. About a quarter of those were measured as diffusivities, which we multiplied by our own heat capacities. For 19 oxide and nitride films the median was 0.8 too, but that range was 0.5 to 1.6, and it predicted the changes between one laboratory's films no better than assuming none. In–Zn and In–Ga–Zn oxides read 0.45 to 0.75, and no oxide of Hf or Zr could be checked. Other temperatures are nearly unchecked, and the cold values can be much lower still, as Si₃N₄'s was at 100 K.", "cautions": ["Some of these results are doubtful; see the notes after them."], "at_300_k_w_per_m_k": 0.989, "along_x_y_and_z_at_300_k_w_per_m_k": [0.961, 1.01, 0.997], "by_temperature_w_per_m_k": {"100 K": 0.45, "150 K": 0.653, "200 K": 0.802, "250 K": 0.91, "300 K": 0.989, "400 K": 1.09, "500 K": 1.15, "600 K": 1.18}, "notes_on_the_results": {"cautions": ["In this cell, some interpolated modes away from Γ are imaginary, and are left out."]}}, "dielectric_response": {"method": "Perturbation theory in r²SCAN+rVV10 by our DFT code, on a shifted 2×2×2 mesh, with the ions' part from the harmonic modes at Γ. One soft mode can dominate that part in a cell.", "known_error": "These weren't themselves checked against measurements. In 356 oxide cells both constants were a median 2% above those of a method in VASP, whose static constant erred by about 25% against measured oxides. That one was 1.6 to 1.8 times too high for five of nine films with much La or Zr, and only 0.4 to 0.6 of the four highest measured constants, those of Nb₂O₅, SrTa₂O₆, LaLuO₃ and a bismuth borate.", "electronic_dielectric_constant": 3.17, "static_dielectric_constant": 13.0, "mean_born_charges_e": {"Al": 2.71, "O": -2.02, "Y": 3.65}}, "run_times": ["r²SCAN+rVV10 relaxation, perturbation theory with a field and Allen–Feldman sums in our DFT code (100 atoms): 410 s on 16 vCPUs (AMD EPYC)."]}